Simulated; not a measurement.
{"fragment": "N2O", "formula": "N2O", "covered_by": "N(CH3)2*, 5 in the cell, or 4.5 a nm²", "face": "Mo(110)", "about": "Part of a network of reactions for the thermal atomic layer deposition of Mo on itself. The slab was cut from the crystal at rev-vdW-DF2's lattice (a = 3.149 Å), and is 6.7 Å thick, with its lowest 50% of atoms held. In rev-vdW-DF2's tests of this slab with Cl, CO and an adatom, a finer k-mesh than the energies' moved an energy of adsorption by up to 0.03 eV (1.5%), a wider cell (where the site was the same) by 0.02 eV (0.8%), and more held layers by 0.02 eV (0.9%), where the percentages are of those energies' mean size. ", "method": "Plane-wave PAW DFT in our DFT code. rev-vdW-DF2 made the structures and vibrations, from starts that learned potentials proposed, and r²SCAN+rVV10, optB88-vdW and RPBE are single points on those structures. optB88-vdW is close kin to rev-vdW-DF2, so their agreement shows little. RPBE has no dispersion, so it binds large fragments too weakly, to the slab and to each other. A star marks what is adsorbed. Energies are electronic, with no zero-point energy unless they say so. PET-MAD ran with D3 dispersion. The slab is Mo64, with its lowest 32 atoms held, in a cell of 1.12 nm² by 25 Å, with a dipole correction. Its k-mesh is 2×2 shifted for structures and 3×3 for energies, which are extrapolated from a Gaussian smearing of 0.2 eV. Each energy had a search for lower electronic states. rev-vdW-DF2's also tested for a magnet, and the other methods have spin only where it found one. In a bond or a structure the slab's atoms are marked (s) and the layer's (l), and z is from the slab's highest atom under the layer alone. Atoms count as bonded within 1.22 times the sum of their covalent radii plus 0.1 Å, and hollows of different stacking aren't told apart. Wavenumbers are with the slab held still, so by the reduced mass the stretch of a bond to one of its atoms is too low, by up to about half where that atom is much the lighter. The layer is held still too, so the stretch of a heavy atom's bond to one of its light atoms can be several times too low. The layer's copies are spectators, and whatever the equation names is added to them. Every structure has that same count, which stay whole on the slab but are arranged anew, and its energy is taken against the layer alone, as its own search arranged it, which needn't be the lowest way. What is added can squeeze the spectators into the rest of a small cell, which can cost more than on a wide face at this coverage. Only a metal atom that is added, bare or in a complex, may bond to spectators, and not if one of its ligands is their like. Any other bond to one counts as another species, and so as another step. Whether such a layer would form, or last at a process's temperature, isn't tested here.", "the_layer_alone_in_rev-vdW-DF2": {"copies_by_their_bonds": {"N to 2 Mo": 3, "H to 1 Mo; N to 2 Mo": 2}}, "known_errors": ["Against 9 binding energies of H, O and small molecules on Ru, Rh and Ir, derived from measurements, the mean absolute error was 0.33 eV (29% of the mean size) in rev-vdW-DF2, 0.49 (43%) in r²SCAN+rVV10, 0.33 (29%) in optB88-vdW and 0.29 (25%) in RPBE. In rev-vdW-DF2, all of them were too strong. RPBE's error is mostly that of NH₃ and two alkanes, which it binds too weakly or not at all. In rev-vdW-DF2, 7 differences between them of over 0.2 eV (0.61 on average) were 25% off, and 100% had the right sign. So rev-vdW-DF2 missed our pass mark (0.2 eV and 25%, with differences under 50% off and 85% right in sign). Trends between faces are barely tested. No measured case had a halogen, a precursor or a large ligand, or was on Mo or a compound.", "That check is of clean faces. Among spectators only two values were checked, water's binding among O on Ru and CO's barrier to burning among O on Rh (with 0.44 of a layer, against the measured 0.5), and the mean absolute error was 0.18 eV (20% of the mean size) in rev-vdW-DF2, 0.33 (37%) in r²SCAN+rVV10, 0.18 (21%) in optB88-vdW and 0.27 (30%) in RPBE. These are too few for a pass.", "A lower arrangement may exist. A fragment that is no step's reactant has seldom had such a start.", "Of 161 random states and tops on covered faces, a search twice as long from another seed found one lower by over 0.1 eV for 29 (18%), by 1.12 eV at most, and only a higher one for 25. It found one for 1 of the 2 that had none.", "In 14 random cases with no spin in the narrower cells, VASP's r²SCAN+rVV10 gave the saddles' heights over their two ends within 0.008 eV of this program's on average (1.0% of their mean size), and 0.04 eV at worst."], "search": "The learned potential PET-MAD relaxed 56 starts, and then 32 changes to the lowest. The starts brought the free molecule down onto the layer or into a hole in it, or took its poses from the clean face, so a lower form may lie behind a barrier. Some were set aside, as it broke up (11 starts); it bonded to a spectator (1 start). Another learned potential relaxed the lowest again. DFT relaxed 6 of the proposed structures.", "reaction": "N2O(g) → N2O*", "its_energy_eV": {"covered": {"rev-vdW-DF2": -2.27, "r²SCAN+rVV10": -2.58, "optB88-vdW": -2.25, "RPBE": -0.91, "range": "1.67 eV, 83% of their mean size (0.33 eV without RPBE)", "signs": "agree"}}, "in_rev-vdW-DF2": {"bonded": "N to 3 Mo (×2)", "bonds_to_the_slab_Å": {"N1–Mo(s)": [2.06, 2.07, 2.09], "N2–Mo(s)": [2.16, 2.54, 2.56]}, "own_bonds_Å": {"N1–N2": 1.43, "N2–O3": 1.26}, "bader_charge_e": -1.5, "bader_charges_e": {"N1": -0.9, "N2": -0.06, "O3": -0.55}, "work_function_eV": {"the_layer_alone": 3.07, "with_it": 3.45}, "wavenumbers_cm-1": "170 216 295 380 417 500 664 751 1256", "to_the_nearest_spectators_Å": ["O3–H(l) 2.22", "O3–H(l) 2.27", "N1–H(l) 2.58"], "structure_Å": "N1 0.00 0.00 0.87; N2 1.02 -0.76 1.51; O3 1.02 -0.77 2.76; Mo(s) -0.47 -1.62 -0.37; Mo(s) -1.49 0.98 -0.19; Mo(s) 1.35 0.98 -0.34; Mo(s) 2.25 -1.64 -0.04; H(l) 2.03 -2.63 3.45; H(l) 2.83 0.58 2.87; H(l) -1.21 -2.05 1.86"}, "notes": ["On the clean face it relaxed to N2* + O*."], "doubts": ["Some of these results are doubtful; see the notes after them."], "notes_on_the_results": {"doubts": ["In rev-vdW-DF2 2 of 6 starts of N2O* didn't stay as they were. The lowest of those became NO* + N*, 1.61 eV below the given state, which may be short-lived.", "On PET-MAD 12 of 56 starts of N2O* broke up, so it may split where it reaches the slab, as most of those starts put it in a ready hole in the layer. Its state is only the lowest that stayed whole."]}, "run_times": ["a search for a fragment's layers with the learned potential PET-MAD (136 atoms): 2,316 s on 16 vCPUs (AMD EPYC).", "anneals by molecular dynamics, and relaxations with a learned potential, and not DFT (109 atoms): 113 s on one shared H100.", "relaxations with a learned potential, and not DFT, 2 runs (109 to 112 atoms): 2 s each on one shared H100.", "rev-vdW-DF2 relaxation of a slab in our DFT code, 11 runs (109 to 112 atoms): 74 to 886 s each on 16 vCPUs (AMD EPYC, Intel Xeon).", "rev-vdW-DF2 single point on a slab in our DFT code, with a search for lower electronic states, 4 runs (109 to 112 atoms): 50 to 690 s each on 16 vCPUs (AMD EPYC, Intel Xeon).", "a search for a fragment's poses with the learned potential PET-MAD (67 atoms): 565 s on 16 vCPUs (AMD EPYC).", "a search for a fragment's poses among spectators with the learned potential PET-MAD (112 atoms): 1,599 s on 16 vCPUs (AMD EPYC).", "r²SCAN+rVV10 single point on a slab in our DFT code, with a search for lower electronic states, 3 runs (109 to 112 atoms): 133 to 345 s each on 16 vCPUs (AMD EPYC, Intel Xeon).", "optB88-vdW single point on a slab in our DFT code, with a search for lower electronic states, 3 runs (109 to 112 atoms): 53 to 113 s each on 16 vCPUs (AMD EPYC, Intel Xeon).", "RPBE single point on a slab in our DFT code, with a search for lower electronic states, 3 runs (109 to 112 atoms): 45 to 192 s each on 16 vCPUs (AMD EPYC, Intel Xeon).", "rev-vdW-DF2 force constants of an adsorbate by finite differences in our DFT code (112 atoms): 420 s on 16 vCPUs (Intel Xeon).", "rev-vdW-DF2 relaxation with a molecule's height held in our DFT code, with the learned potential PET-MAD choosing the steps, 2 runs (112 atoms): 242 to 266 s each on 16 vCPUs (Intel Xeon)."]}